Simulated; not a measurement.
{"formula": "DyCdInCl6", "space_group": "P-31c", "property": "orbital make-up of the electronic states", "method": {"name": "r²SCAN+rVV10, with Löwdin's projections of the states", "program": "our DFT code", "known_error": "In our tests on 61 crystals, our DFT code and VASP agreed within 0.05 eV on a centre and 1 point on a share nine times in ten, but another choice of orbitals often changes a share by 10 to 60% of itself, and typically moves a centre by 0.1 eV, or by 0.3 for an early metal's d and 0.7 for a metal's p."}, "notes": ["Our DFT code projects the states on free atoms' orbitals, made orthogonal by Löwdin's method, and our own script averages over energy, so counts and shares are approximate.", "A shell's centre is the mean energy of the middle 80% of its filled states, over all its element's atoms, and its marks are the means around their 10% and 90% points. Its count includes its share of the bonds, so a formally empty shell has one too.", "In our tests against measurement (in arXiv:1505.05245 and arXiv:2007.11150), r²SCAN put the d states of Zn and Cd 1.6 to 3.2 eV too high.", "Energies are from the valence-band top, and states are counted down to −17 eV. A shell may have gaps between its marks, so its centre is a mean and needn't be a level. Weight in a distant band can pull a mark far out, and the centre too.", "The shares of the highest filled and the lowest empty state are means over any states that are degenerate with them. Those within 0.3 eV can differ, since a flatter band nearby can outweigh that state.", "The d shell of Dy is wide enough to take in part of the neighbours' states, so its weight in the filled states can be too high.", "These states are calculated without spin–orbit coupling, which would split In 5p.", "The remaining notes are on the crystal's structure and ground state.", "Dy is calculated as trivalent, with its 4f electrons held in the core, so their moment and levels are left out. Its PAW file is pslibrary's, regenerated with an added f projector that was set by agreement with VASP.", "The gap in r²SCAN+rVV10 is usually too narrow, but the 4f levels that are left out, above all Pr's and Tb's, can really lie inside a wide gap, and make the real one narrower still."], "caution": "Some of these results are doubtful; see the notes after them.", "values": {"filled_shells": {"Dy 5d": {"electrons_per_atom": 1.6, "centre_eV": null, "lower_mark_eV": null, "upper_mark_eV": -2.3}, "Cd 4d": {"electrons_per_atom": 10.0, "centre_eV": -7.83, "lower_mark_eV": -7.9, "upper_mark_eV": -7.4}, "In 5s": {"electrons_per_atom": 2.0, "centre_eV": -1.71, "lower_mark_eV": -4.5, "upper_mark_eV": -0.2}, "In 5p": {"electrons_per_atom": 0.7, "centre_eV": null, "lower_mark_eV": null, "upper_mark_eV": -2.3}, "Cl 3p": {"electrons_per_atom": 5.5, "centre_eV": -2.79, "lower_mark_eV": -4.2, "upper_mark_eV": -1.9}}, "shares_within_0.3_eV_of_the_valence_band_top_percent": {"In 5s": 55, "Cl 3p": 39, "Dy 5d": 2, "the rest": 3}, "shares_within_0.3_eV_of_the_conduction_band_bottom_percent": {"Dy 5d": 29, "In 5p": 9, "Cl 3p": 8, "the rest": 53}, "shares_of_the_highest_filled_state_percent": {"In 5s": 54, "Cl 3p": 44, "the rest": 2}, "shares_of_the_lowest_empty_state_percent": {"Dy 5d": 26, "In 5p": 15, "Cl 3p": 5, "the rest": 54}}, "structure": {"cell": {"a": 6.857, "c": 13.228}, "sites": [["Dy", "2c", "1/3", "2/3", 0.25], ["Cd", "2d", "2/3", "1/3", 0.25], ["In", "2b", 0, 0, 0], ["Cl", "12i", -0.0007, 0.3745, 0.1353]], "relaxed_in": "r²SCAN+rVV10", "starting_structure": "a calculated one from the Alexandria database"}, "ground_state": {"method": "r²SCAN+rVV10", "program": "our DFT code", "energy_above_hull_meV_per_atom": 40, "magnetic_order_without_4f_moments": "none"}, "notes_on_the_results": {"notes": ["Part of Dy 5d lies far down, among the s bands, which pull its lower mark down to −15.0 eV, and can pull its centre too, which comes out at −5.00 eV, so neither is given as a value.", "Part of In 5p lies far down, among the s bands, which pull its lower mark down to −15.1 eV, and can pull its centre too, which comes out at −5.72 eV, so neither is given as a value.", "The rest of the states lies in shells that aren't named, such as most elements' outer s, or in no orbital, as between the atoms. At the conduction-band bottom it is so large that the named shells are a poor description. Most metals' empty p shells aren't projected on, so their neighbours' counts and shares take in part of that weight."]}, "run_times": {"this_property": ["Our DFT code, r²SCAN+rVV10 single point with density of states (18 atoms, 75 k-points, 500-point k-mesh for the density of states): 28 s on 16 vCPUs (Intel Xeon)."]}}